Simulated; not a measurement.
{"formula": "MgTiCoIr", "space_group": "F-43m", "property": "magnetic moments under pressure", "method": {"name": "r²SCAN, from cells of slightly less and more volume with the shape and atoms relaxed, at 0 K", "program": "dft", "known_error": "In our tests of r²SCAN on three strongly magnetic metals, the net moment's fall with pressure was within 12% of the measured one in two of them, but three times too small in YFe₂, and in 29 crystals whose d ln m/d ln V was 1 or more, another meta-GGA found no magnetic order in half, and typically differed by a factor of two in the rest."}, "notes": ["The values leave out spin–orbit coupling.", "The remaining notes are on the crystal's structure and ground state.", "r²SCAN puts the magnetic metals Cr, Fe and Co too low in energy beside many of their compounds, so one that has been made can seem unstable, most of all where that element is among its competing phases.", "r²SCAN can give a metal moments that are too large, or that the real one lacks, and can choose the wrong order."], "caution": "The crystal's structure or ground state is in some doubt; see the notes after the results.", "structure": {"cell": {"a": 6.07}, "sites": [["Mg", "4a", 0, 0, 0], ["Ti", "4b", 0.5, 0.5, 0.5], ["Co", "4c", 0.25, 0.25, 0.25], ["Ir", "4d", 0.75, 0.75, 0.75]], "relaxed_in": "r²SCAN", "starting_structure": "a calculated one from the Alexandria database"}, "values": {"log_moment_slope_with_log_volume": 3.83, "hydrostatic_bulk_modulus_GPa": 156}, "ground_state": {"method": "r²SCAN", "program": "dft", "energy_above_hull_meV_per_atom": 27, "magnetic_order": "antiferromagnetic"}, "notes_on_the_results": {"notes": ["With 2% less and more volume (steps of 0.02 in ln V), and the shape and atoms relaxed, in the same magnetic order, the pressure changes by +3.26 and −2.99 GPa, which is a bulk modulus of 156 GPa.", "The integral of the spin density's size, which is 0.43 μB per atom, changes by −8.08% when squeezed and by +7.23% when stretched, so d ln m/d ln V is 3.83.", "The remaining notes are on the crystal's structure and ground state.", "In its magnetic order, a distortion strains the crystal by up to 0.2%, which is averaged out in the structure that is given."]}, "run_times": {"this_property": ["r²SCAN relaxation in a fixed cell, 7 runs (16 atoms, 392 k-points, spin-polarised, 1 step): 33 to 41 s each on 16 vCPUs (AMD EPYC), summing to 4.2 min."]}}